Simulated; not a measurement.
{"material": "amorphous SiO₂/largely crystalline HfO₂ with an oxide layer of 75% Ca and 25% Na", "family": "dipole layers between amorphous silica and largely crystalline hafnia", "design": {"dopant": "Ca", "codopant": "Na", "share": 25}, "added_cations_1e14_per_cm2": {"Ca": 5.44, "Na": 1.81}, "method": "Learned potentials made this structure. NEP89 quenched the two films, and PET-MAD relaxed them, and then, with every mass set to 25 u, melted the middle of the stack at 5000 K, held it at 3200 K for 4.5 ps, cooled it to 1400 K in 9 ps and then to 100 K, and relaxed it. r²SCAN at 500 eV (PAW, Γ point, dipole correction) then relaxed it for up to 12 steps, towards 0.12 eV/Å. Atoms tagged 0 stayed where the potentials put them, and those tagged 2 moved as one body. The undoped stacks' and crystalline oxides' values were calculated beforehand in the DFT code, with the same PAW files. A threshold shift is the vacuum step of a blank, which is the same stack with a layer of HfO₂, less this stack's.", "check_against_measurements": "This method missed its check: for six elements, differences between mean shifts were 0.32 V off, where 0.25 was allowed and predicting no change gives 0.44. That supports a large change's direction, and not its size. The other quantities are unchecked. No measured shift was compared for Ca. No measured shift was compared for Na.", "limits": "There is no silicon channel, gate metal or fixed charge, and the layer was put at the interface by hand. The potentials have no explicit long-range electrostatics. PET-MAD's energies favour large dipoles more than r²SCAN's do, so it probably exaggerates differences between layers. The slab's free faces can set its gap. The melt's height is fixed by an assumed volume for each oxide, which the added thickness mostly repeats.", "note": "This is one small glass. Its step scatters from glass to glass by 0.6 to 1.2 V, depending on the layer, so only the mean of many is a prediction. A state's shares are as the DFT code divides it among the atoms, and another division would give other shares.", "zero_of_the_shifts": "The blank only adds HfO₂ to HfO₂, which should shift nothing, yet its vacuum step lies 0.26 ± 0.05 V from that of the stack with no layer, for an unknown cause. So the zero of these shifts is unsure by about that much, and those from the blank were mostly more negative than the measured ones.", "threshold_shift_of_all_cells_V": {"mean": -1.138, "standard_error": 0.086, "cells": 128, "mean_from_the_stack_with_no_layer": -0.874}, "r2SCAN": {"vacuum_step_hafnia_less_silica_eV": 0.532, "slab_gap_eV": 3.701, "highest_filled_state_shares": {"O": 0.95, "Si": 0.0, "Hf": 0.04, "Ca": 0.01, "Na": 0.0}, "lowest_empty_state_shares": {"O": 0.69, "Si": 0.25, "Hf": 0.01, "Ca": 0.01, "Na": 0.05}, "threshold_shift_V": -2.207, "largest_force_left_eV_per_angstrom": 0.073, "dopants": {"Ca": {"effective_coordination_number": 4.58, "oxygen_bond_angstrom": 2.344, "share_of_its_oxygens_on_Si": 0.39, "share_of_its_oxygens_on_Hf": 0.61}, "Na": {"effective_coordination_number": 4.25, "oxygen_bond_angstrom": 2.384, "share_of_its_oxygens_on_Si": 0.9, "share_of_its_oxygens_on_Hf": 0.3}}, "Si_O_Si_bridges": 43, "oxygens_on_one_Si": 10, "O_O_bonds": 0}, "structure_from_the_learned_potentials": {"cell_angstrom": [10.5, 10.5, 29.0], "elements": "O O O Si O O O Si Si Si O O O O Si O O O O O O O O O O Si Si O O O Si Si O Si O O Si O O O Si Si Si O Si O O Si O O O O O O O O Si O Si O O Si Si O Si O Si Si O Si O O O Hf O O Hf O O Hf O O O Hf O O Hf Hf Hf O O Hf Hf O O O Hf Hf O O O O O O O Hf O Hf Hf Hf O O O O O O O Hf O O Hf O O Hf O Hf O O O Hf Hf O Hf O O O O O O O O Hf Hf O Ca Ca O Ca O O O Ca Ca O Na O Na Ca O", "tags": "100111011010110110000010100110101110001000001010011100100010110000110111221221111112122221112211212222122111121212221111221121111111212112222121111111111111111", "positions_angstrom": [[9.125, 10.226, 11.859], [8.244, 7.063, 5.38], [1.873, 1.411, 7.199], [5.639, 6.329, 13.45], [6.925, 5.806, 14.215], [2.414, 6.066, 10.29], [1.326, 9.439, 7.468], [7.542, 5.773, 11.349], [10.338, 2.971, 9.716], [7.905, 9.722, 8.675], [7.323, 1.515, 11.606], [9.821, 8.393, 6.658], [8.851, 6.469, 11.931], [2.802, 9.294, 14.915], [4.308, 3.884, 6.588], [1.15, 0.461, 11.426], [5.867, 3.11, 10.262], [9.495, 9.501, 9.005], [7.973, 9.884, 5.464], [5.726, 4.216, 5.865], [7.394, 2.097, 5.732], [3.8, 10.243, 7.693], [1.416, 8.446, 12.264], [7.485, 3.846, 7.781], [7.41, 5.81, 9.672], [7.238, 3.66, 6.168], [0.405, 1.994, 6.948], [1.332, 3.54, 9.839], [7.611, 4.172, 11.836], [1.698, 5.361, 7.935], [6.336, 9.153, 13.947], [2.68, 9.256, 8.316], [3.621, 3.914, 10.808], [2.151, 9.683, 11.559], [9.872, 2.215, 11.066], [7.784, 0.582, 7.794], [1.443, 4.853, 6.404], [3.001, 4.612, 5.894], [5.655, 2.793, 13.088], [8.394, 4.509, 5.39], [8.338, 4.94, 8.639], [3.43, 1.327, 7.588], [1.965, 6.646, 8.874], [0.536, 7.417, 8.931], [7.535, 10.44, 11.492], [4.382, 4.26, 8.192], [9.376, 4.254, 9.645], [0.031, 8.687, 8.06], [7.431, 8.528, 7.636], [2.596, 9.472, 9.953], [6.6, 9.554, 12.399], [7.757, 8.935, 14.63], [0.649, 3.451, 6.311], [0.347, 5.81, 5.601], [7.11, 9.848, 10.032], [4.195, 2.248, 6.501], [9.213, 5.822, 5.916], [9.158, 5.789, 7.543], [6.545, 2.926, 11.745], [9.852, 1.128, 6.068], [4.184, 5.708, 13.488], [3.586, 10.406, 14.136], [8.248, 0.815, 6.24], [3.086, 7.684, 8.255], [8.273, 8.459, 6.221], [10.147, 2.132, 8.343], [2.119, 4.535, 10.875], [4.432, 3.297, 9.555], [3.798, 1.894, 9.06], [10.251, 0.943, 12.012], [3.412, 10.222, 12.488], [6.113, 6.408, 11.8], [9.125, 1.01, 21.345], [5.202, 9.846, 22.045], [9.613, 4.851, 17.361], [3.928, 2.704, 23.243], [5.401, 6.167, 21.733], [0.697, 2.551, 16.726], [9.461, 7.881, 20.976], [2.766, 5.226, 19.224], [1.882, 5.865, 17.518], [0.392, 6.392, 14.625], [5.933, 3.718, 16.039], [2.821, 7.729, 22.989], [7.672, 1.54, 15.179], [1.033, 4.38, 21.55], [5.295, 2.634, 21.703], [7.755, 0.967, 22.881], [0.364, 6.376, 21.533], [9.839, 7.884, 17.637], [5.472, 1.998, 19.358], [7.316, 0.599, 19.383], [2.581, 4.382, 22.852], [3.382, 9.684, 23.438], [8.808, 3.655, 21.083], [6.936, 7.078, 20.518], [10.463, 2.578, 21.81], [0.358, 1.104, 18.316], [6.0, 8.115, 22.534], [6.85, 5.954, 23.23], [3.787, 4.287, 21.207], [6.316, 4.352, 21.326], [4.606, 5.993, 19.177], [8.715, 9.488, 22.843], [1.127, 8.324, 22.08], [0.661, 5.023, 16.062], [2.447, 0.895, 17.916], [4.419, 0.25, 18.36], [9.099, 3.897, 19.039], [7.976, 7.588, 22.404], [3.964, 8.817, 18.016], [9.124, 2.637, 23.362], [7.179, 4.326, 18.45], [1.45, 2.712, 23.415], [1.552, 6.138, 23.294], [1.105, 0.721, 21.874], [0.544, 9.967, 19.444], [5.462, 7.819, 18.949], [2.292, 4.044, 15.368], [5.483, 9.639, 19.944], [10.212, 9.817, 21.281], [3.855, 7.757, 21.331], [8.653, 1.825, 18.534], [5.46, 3.466, 17.979], [6.139, 0.024, 23.62], [5.812, 2.019, 14.987], [5.309, 10.397, 14.456], [0.32, 2.678, 19.617], [6.382, 10.48, 17.726], [8.694, 7.359, 19.085], [2.722, 2.443, 16.425], [9.97, 0.336, 16.631], [7.887, 4.28, 22.728], [8.351, 9.466, 19.456], [6.418, 0.905, 21.316], [1.732, 6.664, 20.023], [9.639, 5.725, 19.832], [6.649, 2.719, 23.211], [9.28, 6.013, 22.74], [3.805, 0.907, 21.367], [4.006, 5.995, 23.252], [9.634, 1.886, 15.349], [2.68, 1.103, 23.013], [4.722, 1.703, 16.828], [1.516, 8.147, 18.175], [9.866, 4.669, 12.96], [3.428, 3.651, 18.005], [2.557, 7.215, 13.928], [3.402, 1.496, 14.613], [10.303, 1.358, 13.557], [5.326, 7.903, 13.905], [8.248, 9.37, 16.763], [7.674, 5.253, 16.18], [9.614, 3.854, 14.983], [5.005, 6.973, 9.914], [7.016, 7.432, 17.794], [3.35, 3.676, 13.363], [9.726, 8.053, 13.286], [1.466, 4.566, 12.291]]}, "structure_after_r2SCAN": {"cell_angstrom": [10.5, 10.5, 29.0], "elements": "O O O Si O O O Si Si Si O O O O Si O O O O O O O O O O Si Si O O O Si Si O Si O O Si O O O Si Si Si O Si O O Si O O O O O O O O Si O Si O O Si Si O Si O Si Si O Si O O O Hf O O Hf O O Hf O O O Hf O O Hf Hf Hf O O Hf Hf O O O Hf Hf O O O O O O O Hf O Hf Hf Hf O O O O O O O Hf O O Hf O O Hf O Hf O O O Hf Hf O Hf O O O O O O O O Hf Hf O Ca Ca O Ca O O O Ca Ca O Na O Na Ca O", "tags": "100111011010110110000010100110101110001000001010011100100010110000110111221221111112122221112211212222122111121212221111221121111111212112222121111111111111111", "positions_angstrom": [[9.032, 10.187, 11.779], [8.244, 7.063, 5.38], [1.873, 1.411, 7.199], [5.469, 6.298, 13.323], [6.749, 5.76, 14.077], [2.428, 6.057, 10.272], [1.326, 9.439, 7.468], [7.435, 5.778, 11.31], [10.336, 2.968, 9.717], [7.905, 9.722, 8.675], [7.306, 1.531, 11.586], [9.821, 8.393, 6.658], [8.726, 6.508, 11.875], [2.616, 9.232, 14.809], [4.308, 3.884, 6.588], [1.062, 0.396, 11.358], [5.863, 3.09, 10.209], [9.495, 9.501, 9.005], [7.973, 9.884, 5.464], [5.726, 4.216, 5.865], [7.394, 2.097, 5.732], [3.8, 10.243, 7.693], [1.303, 8.381, 12.184], [7.485, 3.846, 7.781], [7.374, 5.808, 9.626], [7.238, 3.66, 6.168], [0.405, 1.994, 6.948], [1.335, 3.531, 9.805], [7.529, 4.183, 11.795], [1.698, 5.361, 7.935], [6.179, 9.123, 13.852], [2.68, 9.256, 8.316], [3.606, 3.906, 10.798], [2.058, 9.619, 11.516], [9.852, 2.205, 11.052], [7.784, 0.582, 7.794], [1.443, 4.853, 6.404], [3.001, 4.612, 5.894], [5.52, 2.765, 12.993], [8.394, 4.509, 5.39], [8.338, 4.94, 8.639], [3.43, 1.327, 7.588], [1.965, 6.646, 8.874], [0.536, 7.417, 8.931], [7.446, 10.45, 11.459], [4.382, 4.26, 8.192], [9.382, 4.263, 9.644], [0.031, 8.687, 8.06], [7.431, 8.528, 7.636], [2.561, 9.45, 9.932], [6.445, 9.605, 12.328], [7.605, 8.88, 14.51], [0.649, 3.451, 6.311], [0.347, 5.81, 5.601], [7.052, 9.861, 9.989], [4.195, 2.248, 6.501], [9.213, 5.822, 5.916], [9.158, 5.789, 7.543], [6.486, 2.919, 11.717], [9.852, 1.128, 6.068], [4.015, 5.681, 13.351], [3.441, 10.332, 14.056], [8.248, 0.815, 6.24], [3.086, 7.684, 8.255], [8.273, 8.459, 6.221], [10.147, 2.132, 8.343], [2.108, 4.532, 10.854], [4.421, 3.297, 9.552], [3.798, 1.894, 9.06], [10.174, 0.885, 11.961], [3.331, 10.141, 12.411], [5.972, 6.385, 11.681], [8.737, 0.867, 21.156], [4.813, 9.704, 21.856], [9.325, 4.672, 17.181], [3.539, 2.561, 23.054], [5.012, 6.025, 21.544], [0.42, 2.461, 16.585], [9.073, 7.74, 20.788], [2.416, 5.055, 19.118], [1.584, 5.751, 17.373], [0.195, 6.316, 14.499], [5.618, 3.685, 15.917], [2.433, 7.587, 22.8], [7.432, 1.505, 15.054], [0.645, 4.237, 21.361], [4.906, 2.491, 21.514], [7.367, 0.825, 22.692], [-0.025, 6.234, 21.344], [9.478, 7.706, 17.471], [5.155, 1.912, 19.199], [6.995, 0.498, 19.228], [2.193, 4.24, 22.663], [2.994, 9.542, 23.249], [8.422, 3.503, 20.887], [6.54, 6.952, 20.317], [10.074, 2.436, 21.621], [0.09, 0.979, 18.154], [5.612, 7.973, 22.346], [6.461, 5.812, 23.041], [3.399, 4.144, 21.018], [5.927, 4.21, 21.137], [4.275, 5.798, 18.99], [8.327, 9.346, 22.654], [0.738, 8.182, 21.891], [0.408, 4.913, 15.935], [2.154, 0.771, 17.742], [4.117, 0.11, 18.189], [8.771, 3.752, 18.864], [7.588, 7.446, 22.215], [3.625, 8.683, 17.832], [8.735, 2.494, 23.173], [6.877, 4.225, 18.278], [1.062, 2.57, 23.226], [1.163, 5.996, 23.105], [0.717, 0.578, 21.685], [0.184, 9.831, 19.261], [5.098, 7.662, 18.765], [2.037, 3.937, 15.219], [5.124, 9.5, 19.745], [9.824, 9.675, 21.092], [3.466, 7.614, 21.142], [8.348, 1.675, 18.338], [5.115, 3.423, 17.869], [5.75, -0.118, 23.432], [5.572, 1.978, 14.907], [5.14, 10.318, 14.415], [-0.008, 2.546, 19.448], [6.071, 10.384, 17.556], [8.307, 7.212, 18.916], [2.445, 2.336, 16.282], [9.721, 0.218, 16.46], [7.499, 4.138, 22.539], [7.991, 9.336, 19.265], [6.03, 0.763, 21.127], [1.372, 6.51, 19.855], [9.261, 5.585, 19.649], [6.26, 2.577, 23.022], [8.891, 5.87, 22.551], [3.416, 0.765, 21.178], [3.618, 5.853, 23.063], [9.395, 1.81, 15.226], [2.292, 0.961, 22.824], [4.449, 1.649, 16.708], [1.169, 7.998, 18.051], [9.779, 4.694, 12.857], [3.062, 3.525, 17.865], [2.385, 7.127, 13.869], [3.237, 1.426, 14.468], [10.205, 1.222, 13.516], [5.174, 7.873, 13.761], [7.974, 9.296, 16.678], [7.39, 5.182, 16.066], [9.405, 3.759, 14.775], [4.97, 6.952, 9.776], [6.647, 7.305, 17.601], [3.234, 3.633, 13.322], [9.596, 8.036, 13.284], [1.398, 4.569, 12.236]]}, "run_times": ["melt and quench of 2 cells with the learned potential PET-MAD, 64 runs (159 atoms): 2,047 to 5,089 s each on 4 vCPUs (AMD EPYC, Intel Xeon).", "r²SCAN relaxation, 128 runs (159 atoms): 94 to 1,174 s each on 16 vCPUs (AMD EPYC, Intel Xeon).", "HSE06 single point, 4 runs (159 atoms): 416 to 817 s each on 16 vCPUs (AMD EPYC, Intel Xeon)."]}